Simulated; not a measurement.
{"material": "amorphous As₄₅S₅₅", "nominal_atomic_percent": {"As": 45.0, "S": 55.0}, "how_its_cells_were_made": "A learned potential (a NEP) cooled 6 melts of about 100 atoms (starting temperature 1200 K) at 0.7 K/ps, under 0.3 GPa, and another, PET-MAD, annealed them. VASP, in r²SCAN+rVV10 without spin, then relaxed each glass's atoms and volume at 0 K. The melts were cooled under a load, which was chosen to bring six trial glasses near their measured densities. So fast a quench leaves more disorder than a real glass has, and the composition may really crystallise or unmix.", "cell": "Number 2 of 6. One cell's values scatter about the glass's.", "atoms_in_the_cell": {"As": 46, "S": 56}, "structure": {"method": "A learned potential's quench, last relaxed in r²SCAN+rVV10 by our DFT code.", "cubic_cell_side_angstrom": 13.99, "positions_angstrom": {"As": [[11.27, 5.76, 8.98], [6.01, 8.72, 3.98], [1.82, 4.04, 8.5], [4.62, 1.35, 1.28], [5.38, 0.16, 8.78], [9.08, 1.24, 4.18], [1.94, 9.37, 9.45], [10.15, 10.79, 8.52], [12.6, 5.73, 3.52], [6.87, 11.25, 0.24], [6.47, 6.53, 10.71], [5.89, 6.38, 7.08], [12.89, 9.95, 1.07], [1.59, 7.46, 5.82], [2.85, 11.13, 12.01], [1.6, 5.55, 13.64], [3.88, 5.73, 4.48], [6.74, 4.6, 3.81], [13.34, 3.88, 10.98], [11.55, 4.61, 1.38], [9.13, 11.48, 11.96], [4.18, 11.7, 2.99], [4.61, 1.31, 10.91], [7.51, 12.47, 4.5], [3.6, 13.51, 4.71], [10.43, 7.88, 13.2], [2.4, 4.23, 1.6], [9.53, 7.35, 9.81], [12.71, 9.35, 4.29], [9.74, 5.39, 5.76], [0.52, 13.51, 3.85], [5.27, 13.59, 12.66], [13.02, 9.33, 6.8], [13.1, 1.32, 1.74], [8.17, 4.1, 0.59], [6.47, 9.06, 8.58], [1.85, 0.44, 8.74], [9.62, 0.19, 7.49], [7.8, 9.21, 1.39], [6.24, 12.08, 9.82], [13.9, 12.18, 0.42], [3.21, 6.39, 10.47], [0.15, 8.59, 13.37], [12.46, 1.85, 12.27], [11.36, 13.33, 10.47], [5.56, 4.91, 12.49]], "S": [[2.63, 4.2, 10.64], [1.22, 7.29, 0.94], [1.19, 7.3, 10.39], [1.75, 5.28, 5.08], [11.16, 2.39, 2.11], [13.37, 0.03, 11.27], [12.12, 11.43, 9.47], [6.24, 12.65, 2.55], [3.52, 13.0, 8.23], [8.22, 13.0, 10.33], [2.3, 0.91, 3.42], [3.79, 5.89, 2.24], [3.87, 9.54, 10.57], [8.56, 5.93, 11.27], [8.03, 3.83, 5.5], [2.43, 0.79, 10.9], [6.1, 5.11, 8.96], [8.64, 12.63, 13.85], [6.75, 5.84, 0.18], [4.83, 3.67, 4.67], [12.34, 6.9, 13.74], [3.76, 6.39, 12.82], [3.64, 3.09, 0.13], [10.99, 8.55, 11.09], [9.78, 4.49, 7.83], [7.21, 0.62, 5.33], [8.1, 9.63, 3.62], [10.65, 1.3, 5.83], [0.99, 11.84, 2.41], [11.36, 7.61, 3.65], [10.23, 12.09, 6.68], [9.49, 5.4, 1.91], [9.38, 13.05, 3.41], [4.66, 10.36, 4.78], [11.14, 4.33, 10.71], [10.89, 8.91, 7.41], [13.68, 7.16, 6.96], [7.61, 7.87, 6.97], [10.82, 9.95, 0.16], [0.83, 8.71, 4.02], [3.55, 13.66, 0.14], [13.82, 3.02, 8.94], [7.47, 10.0, 12.22], [4.55, 8.12, 7.7], [12.07, 13.42, 1.06], [2.87, 2.22, 7.69], [0.94, 10.91, 10.75], [1.73, 12.51, 5.52], [2.31, 10.08, 13.81], [5.56, 8.76, 1.75], [7.04, 3.0, 2.23], [11.67, 4.4, 5.08], [6.56, 11.14, 7.74], [0.04, 2.19, 13.84], [6.39, 1.18, 13.87], [11.42, 0.79, 8.76]]}}, "density": {"method": "The volume that VASP's r²SCAN+rVV10 gave after the learned potential's quench.", "known_error": "It was about 4% under the measured density in 32 chalcogenide glasses and films.", "g_per_cm3": 3.18}, "thermal_conductivity": {"method": "Calculated by the harmonic theory of Allen and Feldman, in r²SCAN+rVV10 without spin, by our plane-wave PAW DFT code. That relaxed the cell's atoms again at its volume, to 0.003 eV/Å, and found its force constants by perturbation theory, at 300 eV and Γ. They were interpolated to 4×4×4 wavevectors, with the long-ranged forces of the Born charges. A mode's diffusivity sums its couplings to the others by the heat flux, and we gave that sum's delta function a Gaussian's standard deviation of 0.55 meV, which is four spacings of the lower half of the modes. The modes have Bose–Einstein statistics, and the structure is frozen at every temperature. Anharmonicity, the long free paths of sound waves, any electrons' heat and a film's interfaces are left out.", "known_error": "It usually reads low, and it failed its check on changes. For about 35 chalcogenide glasses and films at room temperature, it gave a median of about 0.75 of the measured value, and 0.6 to 1.15 for eight in ten. Most bulk selenides read about 0.7, as did Ge₂Sb₂Te₅, the best-measured film, while one laboratory's films and two Te-rich glasses mostly read high. It followed the changes among bulk Ge–Ga–Se glasses, but among like tellurides it did worse than assuming none. Other temperatures are unchecked, and many such glasses soften or crystallise below 600 K.", "at_300_k_w_per_m_k": 0.187, "along_x_y_and_z_at_300_k_w_per_m_k": [0.204, 0.17, 0.186], "by_temperature_w_per_m_k": {"100 K": 0.154, "150 K": 0.17, "200 K": 0.179, "250 K": 0.184, "300 K": 0.187, "400 K": 0.19, "500 K": 0.192, "600 K": 0.192}}, "dielectric_response": {"method": "Perturbation theory in r²SCAN+rVV10 by our DFT code, on one shifted k-point, with the ions' part from the harmonic modes at Γ. One soft mode can dominate that part in a cell.", "known_error": "These weren't checked against measurements, and defect levels in a quenched cell's gap can inflate them. In 99 chalcogenide cells the electronic constant was a median 6% above that of a method in VASP, and the static one 9%.", "electronic_dielectric_constant": 6.55, "static_dielectric_constant": 10.9, "mean_born_charges_e": {"As": 1.65, "S": -1.35}}, "run_times": ["r²SCAN+rVV10 relaxation, perturbation theory with a field and Allen–Feldman sums in our DFT code (102 atoms): 746 s on 16 vCPUs (AMD EPYC)."]}